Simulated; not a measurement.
{"formula": "Sc5TiCu6", "space_group": "Immm", "property": "orbital make-up of the electronic states", "method": {"name": "r²SCAN, with Löwdin's projections of the states", "program": "our DFT code", "known_error": "In our tests on 61 crystals, our DFT code and VASP agreed within 0.05 eV on a centre and 1 point on a share nine times in ten, but another choice of orbitals often changes a share by 10 to 60% of itself, and typically moves a centre by 0.1 eV, or by 0.3 for an early metal's d and 0.7 for a metal's p."}, "notes": ["Our DFT code projects the states on free atoms' orbitals, made orthogonal by Löwdin's method, and our own script averages over energy, so counts and shares are approximate.", "A shell's centre is the mean energy of the middle 80% of its filled states, over all its element's atoms, and its marks are the means around their 10% and 90% points. Its count includes its share of the bonds, so a formally empty shell has one too.", "Energies are from the Fermi level, and states are counted down to −12 eV, or −17 for Sc 3d and Ti 3d. A shell may have gaps between its marks, so its centre is a mean and needn't be a level. Weight in a distant band can pull a mark far out, and the centre too.", "Densities of states are of both spins, and are converged to about 5%, except beside narrow peaks and in dips. Those at the Fermi level are averaged over about 0.1 eV, so beside a steep edge they take in its tail.", "The rest of the states lies in shells that aren't named, such as most elements' outer s, or in no orbital, as between the atoms. Most metals' empty p shells aren't projected on, so their neighbours' counts and shares take in part of that weight.", "The d shell of Sc is wide enough to take in part of the neighbours' states, so its weight in the filled states and at the Fermi level can be too high."], "values": {"filled_shells": {"Sc 3d": {"electrons_per_atom": 2.0, "centre_eV": -1.93, "lower_mark_eV": -4.2, "upper_mark_eV": -0.3}, "Ti 3d": {"electrons_per_atom": 3.0, "centre_eV": -1.81, "lower_mark_eV": -4.2, "upper_mark_eV": -0.2}, "Cu 3d": {"electrons_per_atom": 9.7, "centre_eV": -3.45, "lower_mark_eV": -4.0, "upper_mark_eV": -2.8}}, "states_at_the_fermi_level_per_eV_per_atom": 0.66, "mean_states_per_eV_per_atom_in_ranges_from_the_fermi_level": {"−1.5 to 0 eV": 0.63, "−0.3 to 0 eV": 0.64, "0 to 0.3 eV": 0.75, "0 to 1.5 eV": 1.01}, "shares_at_the_fermi_level_percent": {"Sc 3d": 46, "Ti 3d": 17, "Cu 3d": 8, "the rest": 29}, "states_at_the_fermi_level_per_eV_per_atom_of_its_element": {"Sc 3d": 0.72, "Ti 3d": 1.37, "Cu 3d": 0.1}}, "structure": {"cell": {"a": 4.53, "b": 6.439, "c": 13.563}, "sites": [["Sc", "2a", 0, 0, 0], ["Sc", "4i", 0, 0, 0.3258], ["Sc", "4j", 0.5, 0, 0.1621], ["Ti", "2d", 0.5, 0, 0.5], ["Cu", "4h", 0, 0.2153, 0.5], ["Cu", "8l", 0, 0.2724, 0.1583]], "relaxed_in": "r²SCAN", "starting_structure": "a calculated one from the Alexandria database"}, "ground_state": {"method": "r²SCAN", "program": "our DFT code", "energy_above_hull_meV_per_atom": 25, "magnetic_order": "none"}, "notes_on_the_results": {"notes": ["Within 1.5 eV of the Fermi level the density of states, per eV and atom and averaged over about 0.1 eV, is highest (1.60) at +0.55 eV. It stays above half of that from +0.18 to +0.78 eV. Within 1.5 eV of the Fermi level it is lowest (0.31) at +0.90 eV."]}, "run_times": {"this_property": ["Our DFT code, r²SCAN single point with density of states (12 atoms, 8×8×8 k-mesh, 15×15×15 k-mesh for the density of states): 93 s on 16 vCPUs (Intel Xeon)."]}}